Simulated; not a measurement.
{"formula": "C4H11N2O6P", "space_group": "P2_1", "property": "refractive index and optical absorption", "method": {"name": "r²SCAN+rVV10 by independent particles, moved to HSE06's gap, without excitons, local fields, phonons or spin–orbit coupling", "program": "dft", "known_error": "In our tests on three crystals of molecules or rare-gas atoms the refractive index was 6 to 9% too high, partly because their relaxed cells are denser than the measured ones."}, "notes": ["The onsets rest on HSE06's gap, which is too narrow in such crystals, and leave out excitons, which lower a real edge and so take back much of that error, or reverse it. In our two tests, that gap lay 0.3 and 0.4 eV above the measured edge of absorption.", "Coordinates of k are in the reciprocal axes of the conventional cell.", "The remaining notes are on the crystal's structure and ground state.", "In a crystal of molecules, the gap in r²SCAN+rVV10 was typically 35 to 45% narrower than by G₀W₀ in our tests."], "values": {"refractive_index_at_long_wavelengths": 1.56, "electronic_permittivity": 2.43, "refractive_index_at_589_nm": 1.57, "refractive_index_at_589_nm_by_polarisation": {"perpendicular to the bc plane": 1.54, "along b": 1.58, "along c": 1.59}, "birefringence_at_long_wavelengths": 0.055, "birefringence_at_589_nm": 0.059, "abbe_number": 62, "onset_of_direct_absorption_at_1_per_μm_eV": 6.59, "onset_above_band_gap_eV": 0.03, "onset_of_direct_absorption_at_10_per_μm_eV": 6.66, "direct_absorption_at_589_nm_per_μm": 0, "efficiency_of_an_ideal_solar_cell_0.5_μm_thick_by_direct_absorption_percent": 0.0}, "structure": {"cell": {"a": 8.915, "b": 4.891, "c": 10.003, "beta": 91.61}, "sites": [["C", "2a", 0.0134, -0.0153, 0.1651], ["C", "2a", 0.1225, 0.6049, 0.6394], ["C", "2a", 0.1554, 0.1485, 0.1892], ["C", "2a", 0.2215, 0.5, 0.531], ["H", "2a", 0.0434, 0.7973, 0.1128], ["H", "2a", 0.0625, 0.6008, 0.9009], ["H", "2a", 0.0855, 0.2109, 0.6975], ["H", "2a", 0.1533, 0.4028, 0.4523], ["H", "2a", 0.246, 0.8575, 0.4152], ["H", "2a", 0.2848, 0.4105, 0.1023], ["H", "2a", 0.299, 0.3471, 0.5726], ["H", "2a", 0.3239, 0.1739, 0.8578], ["H", "2a", 0.3618, 0.8389, 0.5497], ["H", "2a", 0.3927, 0.6456, 0.4126], ["H", "2a", 0.4082, 0.6546, 0.9425], ["P", "2a", 0.4409, 1.0071, 0.815], ["O", "2a", 0.1005, 0.8515, 0.6569], ["O", "2a", 0.184, 0.3073, 0.0878], ["O", "2a", 0.2348, 0.1302, 0.2903], ["O", "2a", 0.3898, 0.705, 0.8464], ["O", "2a", 0.4203, 0.582, 0.1011], ["O", "2a", 0.4533, 0.0347, 0.6657], ["N", "2a", 0.0604, 0.4107, 0.7141], ["N", "2a", 0.3092, 0.724, 0.4735]], "relaxed_in": "r²SCAN+rVV10", "starting_structure": "a measured one from the Crystallography Open Database"}, "ground_state": {"method": "r²SCAN+rVV10", "program": "dft", "energy_above_hull_meV_per_atom": 155, "magnetic_order": "none"}, "notes_on_the_results": {"notes": ["Every transition is moved up by 1.20 eV, which makes the least direct gap 6.59 eV, as in HSE06. The band gap in HSE06 is 6.56 eV, and without phonons nothing is absorbed between the two.", "The transition across r²SCAN+rVV10's least direct gap, at the zone-boundary point k = (0, 0, 0.5), is weak: its Kane energy 2|p|²/m is 0.14 eV, as a mean over polarisations. The first transition at that point whose mean Kane energy is 1 eV or more lies 0.09 eV higher. But absorption is strong just above that gap, so the transition across the least direct gap doesn't describe the edge.", "Some polarisation reaches 1 per μm at 6.59 eV, and at 6.79 eV all of them do, a spread of 0.20 eV. The first polarisation lies along b and the last at 36° from a, 90° apart.", "Up to 14 eV, the mean ε₂, smoothed by 0.1 eV, has peaks of 0.78 at 6.8 eV, 0.96 at 7.3 eV, 1.5 at 8.3 eV and 1.8 at 10.0 eV.", "The remaining notes are on the crystal's structure and ground state.", "Its volume ends 5% smaller than in the measured structure from which it began. The calculation leaves out thermal and zero-point expansion."]}, "run_times": {"this_property": ["HSE06 single point with band energies (48 atoms, 18 k-points, bands at 6 k-points): 27 s on 16 vCPUs (AMD EPYC).", "r²SCAN+rVV10 single point with independent-particle optics (48 atoms, 40 k-points, 20-point k-mesh for the optics, 188 bands, k·p interpolation between the k-points): 33 s on 16 vCPUs (AMD EPYC).", "r²SCAN+rVV10 single point with independent-particle optics (48 atoms, 40 k-points, 1 k-point for the optics, 76 empty bands): 30 s on 16 vCPUs (AMD EPYC).", "Together these used 24 vCPU-minutes."]}}